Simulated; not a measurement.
{"formula": "CoF2", "space_group": "P4_2/mnm", "property": "relaxed structure and ground state", "method": {"name": "PBE+U (U = 3.32 eV on Co)", "program": "dft", "in_general": "The crystal is relaxed with density functional theory in a plane-wave PAW code, using PBE+U, with spin. That is PBE, a GGA functional, with Dudarev's U of 2.4 eV on V, 2.8 eV on Cr, 3.9 eV on Mn, 3.5 eV on Fe, 3.32 eV on Co, 6.2 eV on Ni, 4.38 eV on Mo and 6.2 eV on W. DFT starts from a learned potential's guess (PET-MAD or PET-OMat) where that lies near the starting structure, and from the starting structure too where the guess goes far. A few collinear magnetic orders are tried wherever a moment survives, and the relaxation keeps the starting symmetry unless such an order, or an order of the orbitals, lowers it. All this is at 0 K, for perfectly ordered crystals, without zero-point energy, spin–orbit coupling or long-range dispersion forces. Each U acts on the metal's d orbitals, made orthogonal to its neighbours' orbitals. The values are those that Wang et al. use (2021, Sci. Rep. 11, 15496), but we refitted V's, Cr's and Fe's to measured enthalpies, since theirs act on other orbitals and are too strong on these. With a U the d electrons can settle in several states. So where a magnetic ion's electrons have a choice of orbitals, or a magnet has little or no gap, the DFT code searches for the lowest state within the cell. Where its orbitals have less symmetry than the crystal, the atoms are free to follow.", "caveats": ["The reference energies of O₂, F₂, Cl₂ and each metal with a U, and most values of U, were fitted to measured formation enthalpies, which may have included this crystal's."]}, "caution": "Some of these results are doubtful; see the notes after them.", "structure": {"cell": {"a": 4.779, "c": 3.223}, "sites": [["Co", "2a", 0, 0, 0], ["F", "4f", 0.3043, 0.3043, 0]], "relaxed_in": "PBE+U (U = 3.32 eV on Co)", "starting_structure": "a measured one from the Crystallography Open Database", "before_relaxation": {"space_group": "P4_2/mnm", "cell": {"a": 4.696, "c": 3.179}, "sites": [["Co", "2a", 0, 0, 0], ["F", "4f", 0.3034, 0.3034, 0]]}}, "values": {"volume_Å3_per_atom": 12.27, "density_g_per_cm3": 4.37, "formation_energy_eV_per_atom": -2.357, "band_gap_eV": 3.47, "least_direct_gap_eV": 3.56, "magnetic_order": "antiferromagnetic", "net_spin_moment_μB_per_formula_unit": 0.0, "largest_atomic_spin_moment_μB": 2.62}, "measured": ["Measured at 293 K: a = 4.696 Å and c = 3.179 Å (O'Toole and Streltsov, Acta Crystallographica B, 2001; COD 2103614). The relaxed volume is 5.0% larger. In the measured cell, the relaxed fractional coordinates put every atom within 0.01 Å of its measured place."], "notes_on_the_results": {"notes": ["Relaxed CoF₂: space group P4_2/mnm, 6 atoms in the primitive cell, 12.27 Å³ per atom, 4.37 g/cm³", "Neighbours: Co has 6 F (2 at 2.06 and 4 at 2.08 Å) [CoF₆ octahedron, angles 79 to 101°]. F has 3 Co (1 at 2.06 and 2 at 2.08 Å). The shortest Co–Co distance is 3.22 Å.", "Formation energy: −2.357 eV per atom, from Co's fitted energy and F₂'s fitted energy.", "Magnetism: antiferromagnetic, with no net moment. Spins are parallel out to 3.22 Å, and opposed in all of the Co–Co pairs at 3.74 Å and in none at 4.78 Å. The spins form alternating (100) layers, 2.4 Å apart. The moments within atomic spheres, whose radii are about 0.4 of each atom's shortest bond and so grow with it, are Co ±2.62 μB.", "This is the lowest state found from ten collinear starts. On the structure relaxed from parallel spins, rougher runs with fewer k-points give the states these energies in meV per Co, by the share of Co–Co pairs that are opposed: this order (none at 3.23 Å, all at 3.74 Å and none at 4.78 Å), −17.2; half at 3.23 Å, 3/4 at 3.74 Å and none at 4.78 Å, −14.5; all at 3.23 Å, half at 3.74 Å and half at 4.78 Å, −11.8; all at 3.23 Å, half at 3.74 Å and none at 4.78 Å, −11.5; parallel, 0. With each relaxed and with the full k-points, this state lies 17.4 meV per Co below parallel spins. The list leaves out further states, from −11.1 up.", "Occupations of the d shells' natural orbitals, out of 1 for each spin, with U = 3.32 eV on Co: Co, majority 1.00 × 5 and minority 1.00 × 2, 0.10, 0.09, 0.03.", "These electrons may settle in several states, and this is the lowest that a search found in this cell.", "Band gap (PBE+U): 3.47 eV, indirect, from M to A. The least direct gap is 3.56 eV, at R."]}, "run_times": {"this_calculation": ["PBE+U single point, 21 runs: from 2 s (6 atoms, 72 k-points, light settings) to 9 s (6 atoms, 504 k-points, spin-polarised) on 4 vCPUs (AMD EPYC), summing to 84 s.", "PBE+U search for the lowest filling of the orbitals, 3 runs (6 atoms, 45 k-points, spin-polarised, light settings): 2 to 28 s each on 4 vCPUs (AMD EPYC), summing to 43 s.", "PBE+U relaxation, 3 runs (6 atoms, spin-polarised): from 12 s (175 k-points, 5 steps) to 27 s (504 k-points, 4 steps) on 4 vCPUs (AMD EPYC), summing to 52 s.", "PBE+U single point with band energies, 2 runs (6 atoms, 504 k-points, spin-polarised): 8 s (bands at 58 k-points) and 9 s (bands at 143 k-points) on 4 vCPUs (AMD EPYC).", "Together these used 13 vCPU-minutes."]}}